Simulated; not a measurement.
{"material": "amorphous Mg₀.₇B₀.₃O₁.₁₅ on monolayer WS₂", "family": "amorphous insulators on monolayer channels", "design": {"channel": "WS2", "host": "Mg", "guest": "B", "share": 0.3, "nitrogen": 0}, "what": "one cell of amorphous Mg₀.₇B₀.₃O₁.₁₅", "formula": "Mg42B18O69", "method": "Quenched from the melt with the learned potential PET-MAD, which also gave the vibrations, and relaxed with its cell in r²SCAN (our DFT code). The gap with vibrations is from one snapshot, so its difference from the gap at rest is noisy. A gap is at Γ. It passes over one filled level for every 20 anions, and up to as many empty ones that are spread over fewer than ten atoms. The optical permittivity is from r²SCAN in VASP.", "check_against_measurements": {"summary": "This method failed its check, against 20 barriers for holes by photoemission on MoS₂ and WS₂ of one or more layers. A change of insulator was 1.31 eV off (root mean square), where 0.5 was allowed and predicting no change gives 1.28. The values were 1.0 eV off, and the worst, one each of TiO₂ and ZnO, 2.5 eV. Three changes of channel on silica were 0.95 eV off, against 0.57. Six conduction edges by internal photoemission were from 0.4 eV too low to 1.4 eV too high. These figures are from before hydrogen was tethered to the anions in the melt. The channel's gap, which the barrier for electrons subtracts, is unchecked, as are the density, the permittivity and the bonds.", "properties": {}}, "caveats": ["By our own rule, a cell is partly crystallised if its cations' strongest Bragg peak is over half a perfect crystal's. Glassy ones have 0.15 to 0.4 of it, and some lie between.", "The hybrid's gaps of these glasses can miss those of real films by about 2 eV either way. Silica's is 9.9 eV against a measured 8.9 (Afanas'ev and Stesmans, 2000)."], "quench_ps": 13.8, "partly_crystallised": false, "density_g_cm3": 2.528, "optical_permittivity_zz": 2.502, "gap_ev": {"r2scan": 4.03, "hse06": 5.119, "dielectric_dependent_pbe0": 7.306, "dielectric_dependent_pbe0_with_vibrations": 6.713}, "cations": {"B": {"anions_around": 3.0, "median_bond_angstrom": 1.377}, "Mg": {"anions_around": 4.786, "median_bond_angstrom": 2.033}}, "largest_force_left_ev_angstrom": 0.033, "structure_from_learned_potential": {"lattice_angstrom": [[11.52, 0.0, 0.0], [0.0, 11.52, 0.0], [0.0, 0.0, 11.52]], "sites_fractional": [["Mg", 0.9671, 0.018, 0.0376], ["O", 0.2539, 0.3024, 0.2039], ["O", 0.7129, 0.6165, 0.8302], ["O", 0.7634, 0.7345, 0.6105], ["B", 0.9955, 0.0124, 0.5408], ["O", 0.1954, 0.4863, 0.5793], ["O", 0.915, 0.7478, 0.8249], ["Mg", 0.2182, 0.5931, 0.3646], ["O", 0.3166, 0.0833, 0.8144], ["B", 0.9492, 0.7152, 0.0366], ["Mg", 0.9178, 0.0781, 0.7752], ["Mg", 0.569, 0.894, 0.8295], ["Mg", 0.0754, 0.3691, 0.6178], ["Mg", 0.3784, 0.5296, 0.8692], ["B", 0.652, 0.7165, 0.5934], ["B", 0.6099, 0.6145, 0.7722], ["O", 0.6969, 0.3777, 0.3458], ["O", 0.6568, 0.2152, 0.477], ["B", 0.9768, 0.2599, 0.9427], ["Mg", 0.4269, 0.8618, 0.3065], ["O", 0.183, 0.2361, 0.6811], ["O", 0.9385, 0.0036, 0.2017], ["O", 0.6311, 0.5137, 0.0988], ["O", 0.7866, 0.1675, 0.7044], ["B", 0.2164, 0.2144, 0.5651], ["Mg", 0.6036, 0.8853, 0.1346], ["O", 0.0272, 0.6244, 0.0249], ["Mg", 0.7113, 0.1995, 0.9508], ["O", 0.2051, 0.7169, 0.4935], ["O", 0.9876, 0.2712, 0.2776], ["O", 0.1885, 0.2567, 0.9476], ["B", 0.4041, 0.4074, 0.3472], ["O", 0.519, 0.2429, 0.6951], ["O", 0.1618, 0.7988, 0.7453], ["Mg", 0.1379, 0.3393, 0.3349], ["Mg", 0.966, 0.6339, 0.4445], ["O", 0.6075, 0.8073, 0.9699], ["O", 0.1944, 0.5762, 0.1957], ["O", 0.9456, 0.7008, 0.2911], ["O", 0.1453, 0.2651, 0.486], ["B", 0.652, 0.3292, 0.4471], ["Mg", 0.4974, 0.6204, 0.1711], ["O", 0.8789, 0.4692, 0.1992], ["O", 0.1975, 0.4602, 0.9792], ["O", 0.6062, 0.6997, 0.4825], ["O", 0.4873, 0.9959, 0.7171], ["Mg", 0.2529, 0.0259, 0.4371], ["O", 0.5759, 0.694, 0.6873], ["Mg", 0.7629, 0.7577, 0.9129], ["O", 0.2242, 0.7813, 0.9391], ["O", 0.8349, 0.0499, 0.9258], ["O", 0.7295, 0.2391, 0.1153], ["Mg", 0.4335, 0.7727, 0.9932], ["O", 0.0802, 0.0048, 0.8913], ["Mg", 0.0363, 0.491, 0.9159], ["O", 0.4015, 0.9105, 0.8821], ["Mg", 0.0488, 0.8381, 0.876], ["Mg", 0.2095, 0.6402, 0.0415], ["O", 0.4599, 0.7967, 0.1538], ["O", 0.7446, 0.909, 0.7992], ["Mg", 0.609, 0.3832, 0.7062], ["Mg", 0.2474, 0.9662, 0.9489], ["Mg", 0.8678, 0.835, 0.6861], ["O", 0.3869, 0.6014, 0.0265], ["O", 0.4429, 0.4658, 0.25], ["O", 0.3419, 0.3663, 0.866], ["Mg", 0.6576, 0.4847, 0.9376], ["Mg", 0.9958, 0.106, 0.317], ["O", 0.9916, 0.828, 0.0438], ["O", 0.9866, 0.2251, 0.8276], ["Mg", 0.7677, 0.5908, 0.1733], ["Mg", 0.6111, 0.3717, 0.1939], ["O", 0.267, 0.6328, 0.7954], ["Mg", 0.3947, 0.1988, 0.2444], ["O", 0.4426, 0.2999, 0.3724], ["Mg", 0.9445, 0.8443, 0.2156], ["Mg", 0.0227, 0.5658, 0.2126], ["O", 0.648, 0.0446, 0.1367], ["B", 0.2272, 0.7393, 0.824], ["Mg", 0.1132, 0.8266, 0.5842], ["B", 0.6367, 0.1583, 0.1451], ["O", 0.649, 0.6469, 0.2929], ["O", 0.9284, 0.0842, 0.476], ["O", 0.3584, 0.7043, 0.3589], ["O", 0.1007, 0.9736, 0.5035], ["Mg", 0.4682, 0.2508, 0.5323], ["O", 0.9946, 0.6997, 0.5993], ["O", 0.5373, 0.5239, 0.8008], ["B", 0.7402, 0.0036, 0.8728], ["Mg", 0.2998, 0.4565, 0.1395], ["O", 0.6976, 0.3408, 0.8614], ["B", 0.8386, 0.4415, 0.5654], ["Mg", 0.6164, 0.1161, 0.7166], ["O", 0.367, 0.3741, 0.6017], ["O", 0.0591, 0.497, 0.3735], ["Mg", 0.1349, 0.611, 0.6701], ["Mg", 0.3574, 0.2523, 0.7391], ["O", 0.3158, 0.4573, 0.4162], ["Mg", 0.9051, 0.4039, 0.357], ["O", 0.9031, 0.3422, 0.5424], ["O", 0.0174, 0.4933, 0.7463], ["O", 0.9592, 0.9704, 0.6495], ["O", 0.5358, 0.2209, 0.1617], ["O", 0.6045, 0.8481, 0.3273], ["O", 0.9909, 0.1925, 0.04], ["O", 0.3576, 0.0274, 0.267], ["O", 0.79, 0.4587, 0.6717], ["B", 0.2485, 0.0416, 0.2167], ["B", 0.243, 0.359, 0.9293], ["B", 0.4004, 0.0005, 0.797], ["O", 0.313, 0.1498, 0.5395], ["Mg", 0.1522, 0.2041, 0.1078], ["O", 0.6369, 0.0614, 0.8814], ["O", 0.2289, 0.044, 0.0992], ["Mg", 0.8831, 0.6115, 0.7169], ["O", 0.1647, 0.0795, 0.2915], ["O", 0.6058, 0.4094, 0.5256], ["O", 0.3329, 0.8806, 0.457], ["O", 0.833, 0.6987, 0.0584], ["O", 0.928, 0.3672, 0.9603], ["B", 0.3017, 0.7676, 0.4419], ["B", 0.2941, 0.4375, 0.5403], ["O", 0.8321, 0.5229, 0.4779], ["Mg", 0.8472, 0.3307, 0.7775], ["B", 0.623, 0.7414, 0.3644], ["Mg", 0.8897, 0.3086, 0.1384], ["Mg", 0.1519, 0.1464, 0.8224], ["Mg", 0.6664, 0.5366, 0.4264], ["Mg", 0.8133, 0.1878, 0.5399]]}, "structure_after_r2scan": {"lattice_angstrom": [[11.552, 0.112, 0.061], [0.112, 11.528, -0.026], [0.061, -0.026, 11.442]], "sites_fractional": [["Mg", 0.9645, 0.0196, 0.0374], ["O", 0.2538, 0.3018, 0.2009], ["O", 0.7165, 0.6145, 0.8345], ["O", 0.7645, 0.7313, 0.6116], ["B", 0.9988, 0.0136, 0.5405], ["O", 0.1984, 0.4887, 0.5798], ["O", 0.9166, 0.7459, 0.8274], ["Mg", 0.217, 0.5932, 0.3667], ["O", 0.3155, 0.0783, 0.8102], ["B", 0.9482, 0.7176, 0.0381], ["Mg", 0.9169, 0.0726, 0.7767], ["Mg", 0.5702, 0.8834, 0.8193], ["Mg", 0.0779, 0.3737, 0.6187], ["Mg", 0.3802, 0.5281, 0.869], ["B", 0.6524, 0.7196, 0.5987], ["B", 0.6135, 0.617, 0.7779], ["O", 0.6949, 0.3817, 0.3459], ["O", 0.6581, 0.2166, 0.4742], ["B", 0.9745, 0.2607, 0.9399], ["Mg", 0.4267, 0.8631, 0.3055], ["O", 0.1857, 0.2388, 0.681], ["O", 0.9361, 0.0061, 0.2022], ["O", 0.6309, 0.514, 0.0995], ["O", 0.7849, 0.1622, 0.7025], ["B", 0.2192, 0.2169, 0.5639], ["Mg", 0.6017, 0.8869, 0.1302], ["O", 0.0267, 0.6258, 0.0266], ["Mg", 0.7036, 0.1935, 0.9548], ["O", 0.2069, 0.7182, 0.4934], ["O", 0.9893, 0.2731, 0.2751], ["O", 0.1871, 0.2571, 0.9429], ["B", 0.4067, 0.408, 0.3462], ["O", 0.5191, 0.2391, 0.6944], ["O", 0.1619, 0.7972, 0.7451], ["Mg", 0.1367, 0.3396, 0.3331], ["Mg", 0.9624, 0.6363, 0.447], ["O", 0.6073, 0.8067, 0.9668], ["O", 0.1935, 0.5755, 0.1975], ["O", 0.9485, 0.7063, 0.2953], ["O", 0.1488, 0.2686, 0.4849], ["B", 0.6521, 0.3313, 0.4473], ["Mg", 0.4929, 0.6209, 0.1742], ["O", 0.8801, 0.4726, 0.2002], ["O", 0.1969, 0.4594, 0.9797], ["O", 0.6038, 0.7041, 0.489], ["O", 0.4897, 0.992, 0.7126], ["Mg", 0.2547, 0.0281, 0.4356], ["O", 0.5793, 0.7038, 0.6985], ["Mg", 0.7646, 0.7585, 0.9141], ["O", 0.2214, 0.782, 0.9404], ["O", 0.8302, 0.0469, 0.9267], ["O", 0.73, 0.2382, 0.1192], ["Mg", 0.4351, 0.7705, 0.9913], ["O", 0.0781, 0.0043, 0.8883], ["Mg", 0.0361, 0.4917, 0.916], ["O", 0.4008, 0.9029, 0.8746], ["Mg", 0.0482, 0.8372, 0.8774], ["Mg", 0.2082, 0.6407, 0.0426], ["O", 0.4611, 0.7971, 0.1524], ["O", 0.7461, 0.9072, 0.7958], ["Mg", 0.603, 0.3808, 0.7084], ["Mg", 0.2466, 0.9648, 0.9444], ["Mg", 0.8743, 0.8285, 0.6819], ["O", 0.3854, 0.6014, 0.027], ["O", 0.443, 0.4638, 0.2463], ["O", 0.3459, 0.3639, 0.8693], ["Mg", 0.6601, 0.4816, 0.9385], ["Mg", 0.9952, 0.1078, 0.3148], ["O", 0.9893, 0.8299, 0.0443], ["O", 0.9822, 0.2227, 0.8245], ["Mg", 0.7641, 0.5908, 0.173], ["Mg", 0.6083, 0.3729, 0.1947], ["O", 0.2704, 0.6328, 0.7959], ["Mg", 0.3944, 0.1996, 0.242], ["O", 0.4454, 0.2999, 0.3705], ["Mg", 0.9354, 0.847, 0.216], ["Mg", 0.0216, 0.5691, 0.2142], ["O", 0.6481, 0.0448, 0.1399], ["B", 0.2282, 0.739, 0.8247], ["Mg", 0.1147, 0.8297, 0.5848], ["B", 0.6373, 0.159, 0.1482], ["O", 0.6471, 0.6471, 0.2978], ["O", 0.9311, 0.0841, 0.4748], ["O", 0.3585, 0.7035, 0.354], ["O", 0.107, 0.9783, 0.507], ["Mg", 0.4706, 0.2485, 0.5307], ["O", 0.9944, 0.7049, 0.6], ["O", 0.5405, 0.5269, 0.8019], ["B", 0.737, 0.0004, 0.8718], ["Mg", 0.3, 0.4558, 0.1379], ["O", 0.6918, 0.3344, 0.8634], ["B", 0.8393, 0.4397, 0.5685], ["Mg", 0.6164, 0.1113, 0.7153], ["O", 0.3701, 0.3745, 0.6029], ["O", 0.0581, 0.4977, 0.3762], ["Mg", 0.137, 0.6152, 0.6703], ["Mg", 0.3578, 0.2496, 0.7395], ["O", 0.3218, 0.4616, 0.4178], ["Mg", 0.9064, 0.4059, 0.3578], ["O", 0.9031, 0.3397, 0.5424], ["O", 0.0227, 0.4988, 0.7455], ["O", 0.9599, 0.9673, 0.6473], ["O", 0.5349, 0.2225, 0.1584], ["O", 0.6017, 0.8493, 0.3305], ["O", 0.9898, 0.1935, 0.0376], ["O", 0.3577, 0.0289, 0.2642], ["O", 0.7916, 0.4557, 0.6768], ["B", 0.2485, 0.0425, 0.2138], ["B", 0.2437, 0.3581, 0.9287], ["B", 0.4009, 0.995, 0.7917], ["O", 0.3163, 0.1513, 0.5371], ["Mg", 0.1505, 0.2054, 0.105], ["O", 0.6328, 0.0578, 0.881], ["O", 0.2298, 0.0443, 0.0956], ["Mg", 0.8838, 0.6082, 0.7207], ["O", 0.1637, 0.079, 0.2899], ["O", 0.6073, 0.4105, 0.5299], ["O", 0.3325, 0.8803, 0.455], ["O", 0.8323, 0.7038, 0.0641], ["O", 0.9267, 0.3695, 0.9579], ["B", 0.3023, 0.7674, 0.4392], ["B", 0.2984, 0.4399, 0.5412], ["O", 0.8318, 0.523, 0.4821], ["Mg", 0.8384, 0.3194, 0.7757], ["B", 0.6205, 0.7427, 0.3688], ["Mg", 0.8879, 0.3113, 0.1379], ["Mg", 0.1499, 0.1455, 0.8186], ["Mg", 0.6659, 0.538, 0.4317], ["Mg", 0.8128, 0.1859, 0.5377]]}, "run_times": ["r²SCAN and HSE06 on the channel in our DFT code, 2 runs (3 to 12 atoms): 22 to 28 s each on 16 vCPUs (AMD EPYC, Intel Xeon).", "melt, quench and vibrations of the glass with PET-MAD, 6 runs (129 atoms): 2,353 to 2,825 s each on 4 vCPUs (AMD EPYC).", "r²SCAN relaxation of the glass in our DFT code, 6 runs (129 atoms): 136 to 597 s each on 16 vCPUs (AMD EPYC, Intel Xeon).", "levels of the glass in our DFT code, once with HSE06 and twice with dielectric-dependent PBE0, 6 runs (129 atoms): 251 to 660 s each on 16 vCPUs (Intel Xeon).", "melt and quench of the film with PET-MAD, 16 runs (156 atoms): 1,926 to 3,214 s each on 4 vCPUs (AMD EPYC).", "relaxation of the sheet on the film with PET-MAD and D3, 16 runs (192 atoms): 480 to 947 s each on 4 vCPUs (AMD EPYC, Intel Xeon).", "r²SCAN+rVV10 relaxation of the stack in our DFT code, 16 runs (192 atoms): 54 to 220 s each on 16 vCPUs (AMD EPYC, Intel Xeon)."]}